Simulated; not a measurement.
{"what": "The least recoil energy that knocks Cl off a surface, as in sputtering and in the ion step of plasma atomic layer etching", "surface": "a monolayer of MoS₂, then modified (added Cl: 4 in the cell, or 2.9 per nm²)", "kick": "It's given to the Cl atom, along the outward normal.", "series": "Other records change the material, its ending, the modifier, its coverage, the kicked atoms or the angle.", "method": "Born–Oppenheimer molecular dynamics in plane-wave PAW DFT, with r²SCAN in VASP, a cutoff of 400 eV and no dipole correction. It has Γ alone, Gaussian smearing of 0.08 eV, whose free energy it follows, and the PAW files Cl, Mo and S.", "search": "The kicked atoms are given one common velocity, and the rest start still, at 0 K. Velocity Verlet moves them on VASP's forces, with no thermostat and a time step that keeps each move under about 0.1 Å. As bonds stretch, the electrons are solved again from spin-polarised starts, and a lower state is taken. A trial near the threshold then goes back to about where that state became the lower. The energy that it still gains is added to the outward motion of the kicked atoms and their ligands. A trial ends once the leading atom has turned back, or has come clear, with whatever it carries, by 2.5 Å more than the covalent radii's sum and at least 4 Å, or by 0.8 Å less once it's over the whole slab and pulled by under 0.2 eV/Å. One that does neither in 1.6 ps or 700 steps, or that nears the slab's next image, counts as not leaving. One that is clear counts as leaving if it has energy to spare. That is its kinetic energy along the normal, less the binding that remains and the numerical drift of the total energy, of which a hot molecule, or one with atoms that weren't kicked, is charged only its rise's share. The binding comes from the slab and the fragment calculated apart, each neutral and as it stands. Kicks are tried until one that takes it off and one that doesn't lie within 6%. That assumes that a stronger kick never does less, which can fail where the atom runs into others or can take them with it. Where that seemed likely, a weaker kick was tried too.", "limits": "This is one site and one direction, and counts only the first flight. What leaves is taken to be neutral, and the electrons stay in their lowest state that was found. Their total spin is free to change, which a real flight may be too quick for, and would then cost more. There are no vibrations, which would spread the threshold, and no spin–orbit coupling, which would lower it for a heavy open-shell atom. It isn't the ion energy at which sputtering begins, since an ion passes on only part of its energy, and that has to be turned outwards.", "check_against_measurements": "Three thresholds in r²SCAN were checked against electron-beam damage. A threshold's largest part is the energy to free an atom, which was checked by 24 elements' cohesive energies, without zero-point or spin–orbit terms. In r²SCAN those are a mean of 0.36 eV (6%) off, and the differences between elements 0.51 eV (25%), of which 94% have the right sign. The three thresholds meet the marks that were set beforehand, and those differences miss theirs, of 20%. Neither check has a surface of this sort, so it's unchecked.", "slab": "Mo₁₆Cl₄S₃₂, over 140 Å². The sheet has the bulk crystal's lattice, and hangs free. The modified layer is the lowest, in r²SCAN+rVV10 in our DFT code, of those that learned potentials proposed after 8,009 trial structures. A plasma leaves a layer that is less ordered, and often thicker. Its lattice is r²SCAN+rVV10's, from our DFT code. Its free atoms were relaxed in r²SCAN in VASP, to a largest force of 0.04 eV/Å.", "threshold_in_r²SCAN": {"eV": 4.66, "between_eV": [4.539, 4.789], "found": "as the middle of those two kicks, to within 2.7%", "the_Cl_leaves_just_above_it_as": "Cl", "ratio_to_the_frozen_removal_energy": 1.34}, "the_kicked_atoms": {"about": "In r²SCAN, before the kick. Bonds are judged by distance, up to 1.25 times the covalent radii's sum, but none is counted between a compound's cations, and only one for an H on a non-metal. Bader's charges scatter by about 0.1 e between like atoms.", "kicked_mass_Da": 35.5, "depth_of_the_Cl_under_the_highest_atom_Å": 4.29, "bonds_to_the_rest_Å": {"Cl–Mo": [2.46, 2.47]}, "in_the_way": "Going straight, a kicked Cl would pass 2.21 Å from Cl 51. They're 3.50 Å apart at rest, and their covalent radii sum to 2.04.", "Bader_charges_e": {"the_kicked_Cl": -0.47, "mean_of_the_atoms_that_hold_it": {"Mo": 1.21}}, "the_slab's_gap_on_these_k_points_eV": 0.3, "the_slab's_moment_μB": 2.0}, "frozen_removal_energy": {"about": "The energy to take the kicked atoms far away with every atom frozen, theirs and the slab's, as single points on the r²SCAN structure. The slab and the free atoms are each neutral, and each the lowest that a few starting spins led to. The other methods start from r²SCAN's electronic states, and only rVV10 has long-range dispersion. Nothing relaxes, so it's more than a desorption energy.", "eV": {"r²SCAN": 3.49, "r²SCAN+rVV10": 3.73, "PBEsol": 3.9, "RPBE": 2.8, "HSE06": 3.32}, "the_methods": "agree that it costs energy", "spread_eV": 1.1, "spread_%_of_r²SCAN's": 31.5, "moments_in_r²SCAN_μB": {"free Cl": 1, "the slab that is left": 1.0}}, "trials_in_r²SCAN": [{"kick_eV": 4.539, "outcome": "the Cl turned back", "after_fs": 642, "steps_calculated": 201, "highest_rise_Å": 6.2, "gained_by_changes_of_spin_state_eV": 0.07, "drift_of_the_total_energy_%_of_the_kick": -0.5}, {"kick_eV": 4.789, "outcome": "Cl leaves", "after_fs": 342, "steps_calculated": 93, "highest_rise_Å": 6.43, "kinetic_energy_along_the_normal_eV": 0.25, "binding_that_remains_eV": 0.13, "spare_eV": 0.16, "drift_of_the_total_energy_%_of_the_kick": -0.7}, {"kick_eV": 5.186, "outcome": "Cl leaves", "after_fs": 200, "steps_calculated": 65, "highest_rise_Å": 5.57, "kinetic_energy_along_the_normal_eV": 0.8, "binding_that_remains_eV": 0.14, "spare_eV": 0.7, "drift_of_the_total_energy_%_of_the_kick": -0.7}], "the_slowest_flight_that_left": {"about": "In r²SCAN, after the kick of 4.789 eV. The rise, the kinetic energy and the pull are along the normal, for the centre of mass of the kicked atoms with any ligands that hung on them, less any that have broken away. Their moment is that within the PAW spheres, which hold only part of it.", "columns": ["fs", "rise_Å", "kinetic_energy_eV", "the_cell's_potential_energy_eV", "pull_back_eV_per_Å", "moment_μB"], "rows": [[10.26, 0.51, 4.1, 0.68, 2.12, 0.02], [22.49, 1.04, 2.87, 1.84, 2.36, 0.05], [37.43, 1.56, 1.76, 2.67, 1.69, 0.15], [55.65, 2.07, 1.18, 2.77, 0.72, 0.24], [76.33, 2.56, 0.91, 2.85, 0.46, 0.25], [99.82, 3.05, 0.69, 3.22, 0.42, 0.31], [125.3, 3.51, 0.53, 3.61, 0.27, 0.4], [159.27, 4.05, 0.42, 3.75, 0.15, 0.5], [193.25, 4.54, 0.36, 3.7, 0.06, 0.56], [227.22, 5.01, 0.33, 3.74, 0.07, 0.6], [265.44, 5.51, 0.29, 3.85, 0.06, 0.59], [307.9, 6.03, 0.27, 3.94, 0.03, 0.57]], "hardest_pull_eV_per_Å": 2.38, "at_a_rise_of_Å": 0.95, "as_Cl_comes_clear": {"angle_from_the_normal_deg": 21, "kinetic_energy_of_its_sideways_motion_eV": 0.04, "kinetic_energy_of_the_slab_eV": 0.49, "largest_move_of_an_atom_of_the_slab_Å": 1.21}}, "least_energy_of_a_particle_that_could_give_the_kick": {"about": "By the kinematics of one elastic head-on collision, from the r²SCAN threshold. They hold only for one direct hit from behind the atom, as by an electron that has crossed a thin foil, and aren't thresholds for a plasma's ions.", "an_ion_eV": {"He": 12.8, "Ne": 5.04, "Ar": 4.68, "Kr": 5.58, "Xe": 6.97}, "an_electron_keV": 70.5}, "tests_of_the_method": {"The frozen removal energy in r²SCAN on a shifted 2×2 mesh": {"eV": 3.48, "difference_eV": -0.01, "difference_%": -0.3}}, "structure": {"about": "In Å, with atoms counted from 0.", "cell": [[12.693, 0.0, 0.0], [-6.346, 10.992, 0.0], [0.0, 0.0, 21.6]], "symbols": ["S", "S", "S", "S", "S", "S", "S", "S", "S", "S", "S", "S", "S", "S", "S", "S", "Mo", "Mo", "Mo", "Mo", "Mo", "Mo", "Mo", "Mo", "Mo", "Mo", "Mo", "Mo", "Mo", "Mo", "Mo", "Mo", "S", "S", "S", "S", "S", "S", "S", "S", "S", "S", "S", "S", "S", "S", "S", "S", "Cl", "Cl", "Cl", "Cl"], "positions": [[1.584, 0.859, 1.973], [0.036, 3.719, 1.954], [-1.584, 6.421, 1.985], [-3.18, 9.144, 1.999], [4.748, 0.898, 1.965], [3.178, 3.67, 1.998], [1.622, 6.427, 2.037], [-0.014, 9.131, 1.991], [7.918, 0.87, 1.926], [6.336, 3.673, 1.981], [4.76, 6.462, 2.069], [3.182, 9.158, 2.138], [11.129, 1.013, 1.929], [9.502, 3.719, 1.929], [7.903, 6.419, 2.02], [6.266, 9.184, 2.225], [0.012, 1.88, 3.467], [-1.584, 4.576, 3.519], [-3.167, 7.312, 3.562], [-4.723, 10.026, 3.578], [3.17, 1.814, 3.534], [1.59, 4.575, 3.566], [-0.006, 7.311, 3.565], [-1.588, 10.066, 3.543], [6.345, 1.814, 3.511], [4.764, 4.571, 3.567], [3.157, 7.31, 3.667], [1.561, 10.046, 3.543], [9.495, 1.863, 3.42], [7.937, 4.565, 3.543], [6.374, 7.294, 3.627], [3.473, 9.93, 7.55], [1.557, 0.914, 5.071], [-0.021, 3.636, 5.089], [-1.59, 6.378, 5.114], [-3.124, 9.142, 5.121], [4.767, 0.911, 5.086], [3.176, 3.631, 5.109], [1.546, 6.369, 5.16], [-0.021, 9.148, 5.102], [7.965, 0.925, 5.034], [6.359, 3.625, 5.095], [4.776, 6.36, 5.164], [3.098, 9.131, 5.239], [11.089, 0.651, 4.738], [9.539, 3.61, 5.06], [7.976, 6.35, 5.135], [4.648, 11.792, 6.813], [1.273, 10.017, 8.053], [4.056, 10.853, 9.613], [6.507, 9.07, 5.322], [4.563, 8.013, 8.039]], "held_atoms": [], "kicked_atoms": [50], "direction_of_the_kick": [0, 0, 1], "moves_of_over_0.2_Å_by_the_end_of_the_trial_at_4.789_eV": {"S 1": [-0.01, -0.14, 0.2], "S 12": [0.01, -0.13, 0.32], "S 13": [0.05, -0.06, 0.21], "S 15": [-0.4, 0.19, 0.94], "Mo 16": [0.08, -0.09, 0.26], "Mo 28": [0.06, -0.02, 0.24], "Mo 31": [-0.13, -0.08, 0.19], "S 32": [0.12, -0.06, 0.19], "S 43": [-0.16, 0.1, 0.1], "S 44": [0.04, -0.03, 0.3], "S 45": [0.03, 0.03, 0.21], "S 47": [0.12, -0.23, 0.29], "Cl 48": [0.32, 0.82, 0.68], "Cl 49": [0.41, -0.97, 0.14], "Cl 50": [1.1, 1.24, 6.43], "Cl 51": [-1.07, -0.47, -0.32]}}, "run_times": ["r²SCAN relaxation in VASP (52 atoms): 2,679 s on 16 vCPUs (Intel Xeon).", "single point in VASP (r²SCAN), 6 runs (51 to 52 atoms): 274 to 652 s each on 16 vCPUs (AMD EPYC, Intel Xeon).", "single points of a free atom or molecule in VASP, in several spin states (r²SCAN) (1 atoms): 31 s on 16 vCPUs (AMD EPYC).", "a leg of a r²SCAN trajectory in VASP, 11 runs (52 atoms): 3,281 to 5,610 s each on 16 vCPUs (AMD EPYC, Intel Xeon).", "single points in VASP (r²SCAN, r²SCAN+rVV10, PBEsol, RPBE), 2 runs (51 to 52 atoms): 339 to 606 s each on 16 vCPUs (AMD EPYC).", "single points of a free atom or molecule in VASP, in several spin states (r²SCAN, r²SCAN+rVV10, PBEsol, RPBE) (1 atoms): 41 s on 16 vCPUs (AMD EPYC).", "r²SCAN single point in VASP, with Bader's charges by critic2 (52 atoms): 205 s on 16 vCPUs (AMD EPYC).", "single points in VASP (r²SCAN, HSE06), 2 runs (51 to 52 atoms): 825 to 1,191 s each on 16 vCPUs (AMD EPYC, Intel Xeon).", "single points of a free atom or molecule in VASP, in several spin states (r²SCAN, HSE06) (1 atoms): 42 s on 16 vCPUs (Intel Xeon)."]}